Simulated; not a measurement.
{"formula": "LuIr", "space_group": "Pm-3m", "property": "relaxed structure and ground state", "method": {"name": "rev-vdW-DF2", "program": "VASP 6.6.1", "in_general": "The crystal is relaxed with density functional theory in VASP, a plane-wave PAW code, using rev-vdW-DF2, a nonlocal van der Waals functional, with spin. DFT starts from a learned potential's guess (PET-MAD or PET-OMat) where that lies near the starting structure, and from the starting structure too where the guess goes far. A few collinear magnetic orders are tried wherever a moment survives, and the relaxation keeps the starting symmetry unless such an order lowers it. All this is at 0 K, for perfectly ordered crystals, without zero-point energy, spin–orbit coupling or a Hubbard U. VASP gives the energies, forces and stresses, and our own optimiser moves the atoms and the cell, with the stress corrected for the finite cutoff."}, "structure": {"cell": {"a": 3.336}, "sites": [["Lu", "1a", 0, 0, 0], ["Ir", "1b", 0.5, 0.5, 0.5]], "relaxed_in": "rev-vdW-DF2", "starting_structure": "a measured one from the Crystallography Open Database", "before_relaxation": {"space_group": "Pm-3m", "cell": {"a": 3.332}, "sites": [["Lu", "1a", 0, 0, 0], ["Ir", "1b", 0.5, 0.5, 0.5]]}}, "values": {"volume_Å3_per_atom": 18.56, "density_g_per_cm3": 16.42, "formation_energy_eV_per_atom": -0.923, "band_gap_eV": 0.0, "magnetic_order": "none"}, "measured": ["Measured at an unlisted temperature: a = 3.332 Å (Dwight et al., Acta Crystallographica 18, 835, 1965; COD 2310895). The relaxed volume is 0.4% larger."], "notes_on_the_results": {"notes": ["Relaxed LuIr: space group Pm-3m, 2 atoms in the primitive cell, 18.56 Å³ per atom, 16.42 g/cm³", "Neighbours: Lu has 8 Ir at 2.89 Å and 6 Lu at 3.34 Å. Ir has 8 Lu at 2.89 Å and 6 Ir at 3.34 Å.", "Formation energy: −0.923 eV per atom, from hcp Lu (space group P6_3/mmc) and fcc Ir (space group Fm-3m).", "Magnetism: no moments. No lower state came from starting with parallel spins.", "Band gap (rev-vdW-DF2): none, so it is a metal. The density of states at the Fermi level, averaged over about 0.1 eV, is 0.36 per eV per atom."]}, "run_times": {"this_calculation": ["VASP, rev-vdW-DF2 single point, 3 runs (2 atoms, light settings): from 12 s (1,024 k-points) to 16 s (1,024 k-points, spin-polarised) on 16 vCPUs, summing to 43 s.", "The learned potential PET-OMat, finite-difference Hessian to precondition DFT's relaxation, 2 runs (2 atoms): 6 to 11 s each on 4 vCPUs (AMD EPYC).", "VASP, rev-vdW-DF2 relaxation, 2 runs (2 atoms, 3 steps): 64 s (2,916 k-points) and 84 s (1,372 k-points) on 16 vCPUs.", "VASP, rev-vdW-DF2 single point with band energies (2 atoms, 1,372 k-points, bands at 118 k-points): 21 s on 16 vCPUs (AMD EPYC).", "Together these used 58 vCPU-minutes."]}}